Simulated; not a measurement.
{"formula": "Ba3Pt7Ag2", "space_group": "R-3m", "property": "optical response and colour of a metal", "method": {"name": "r²SCAN", "program": "dft", "known_error": "In our tests on 21 metals, its reflectance near 633 nm missed the measured one by 4 percentage points in the median, but by 19 to 28 in copper, TiN and AuAl₂, and in an earlier test by 38 in VN."}, "notes": ["The spectrum is that of independent particles, without local fields or spin–orbit coupling. The free electrons' damping isn't calculated, but taken as 0.1 eV. The transitions between bands are smeared by 0.1 eV, and their lifetimes, which would smooth peaks and dips, are left out.", "A reflectance is a flat surface's at normal incidence, and the colour is that of its mirror reflection in daylight. They and ε are means over polarisations. The film is free-standing and has that mean ε, and the sunlight is AM1.5G. The sphere is far smaller than the wavelength, and a value for a range is a mean over photon energy.", "The lowest plasmon is taken as the first energy at which ε₁ rises through zero with an ε₂ under 2, or under 5 if that zero is sharp. The strongest peak of energy loss can lie far higher. Over 8 eV ε₁ often grazes zero, so the plasmon can be many eV wide, and another zero could have counted. Its energy hasn't been tested against measurement."], "values": {"unscreened_plasma_energy_of_free_electrons_eV": 2.79, "least_unscreened_plasma_energy_over_polarisations_eV": 2.05, "polarisation_of_plasmon_and_onset": "across c", "lowest_plasmon_eV": 11.27, "interband_onset_eV": null, "reflectance_percent": {"450 nm": 50, "550 nm": 56, "633 nm": 59, "650 nm": 59}, "permittivity_at_633_nm": {"ε1": -0.55, "ε2": 26}, "interband_ε2": {"0.5 eV": 28, "0.75 eV": 18, "1 eV": 18, "1.25 eV": 21, "1.5 eV": 31, "2 eV": 25, "3 eV": 11, "5 eV": 6.1}, "plasmonic_quality_−ε1/ε2_at_633_nm": 0.02, "colour_CIELAB": {"L*": 80, "a*": -1, "b*": 5, "C*": 6}, "sunlight_absorbed_by_an_opaque_piece_percent": 46, "daylight_through_a_10_nm_film_percent": 21, "width_of_hyperbolic_range_eV": 0.0, "absorption_of_a_small_sphere_in_water_um2_per_um3": {"400 to 700 nm": 16, "700 to 1350 nm": 3.6}, "mean_interband_ε2_from_800_to_2500_nm": 22}, "structure": {"cell": {"a": 5.619, "c": 27.349}, "sites": [["Ba", "3a", 0, 0, 0], ["Ba", "6c", 0, 0, 0.1402], ["Pt", "3b", 0, 0, 0.5], ["Pt", "18h", 0.1661, 0.8339, 0.2502], ["Ag", "6c", 0, 0, 0.3329]], "relaxed_in": "r²SCAN", "starting_structure": "a calculated one from the Alexandria database"}, "ground_state": {"method": "r²SCAN", "program": "dft", "energy_above_hull_meV_per_atom": 0, "magnetic_order": "none"}, "notes_on_the_results": {"notes": ["The free electrons' plasma energy is 2.79 eV (3.1 across c and 2.0 along c). The plasmon is given for light polarised across c, where the crystal conducts best. That polarisation's ε₁ first rises through zero at 0.78 eV, but with an ε₂ of 18 that is too damped to count as a plasmon. The lowest zero that is sharp, or has little loss, is the plasmon at 11.27 eV.", "Up to 8 eV, the mean ε₂ of the transitions between bands has a local peak of 31 at 1.6 eV. For light polarised across c, the ε₂ of the transitions between bands is already over 1 at 0.3 eV, the lowest energy that is looked at, so no onset is given. A clear window, in which it stays under 1 just above the plasmon, is looked for only where the plasmon lies under 5 eV.", "At 633 nm, by axis, ε is −2.7 + 23i across c and 3.7 + 33i along c.", "The absorption of a small sphere of it in water has no strong, clear peak between 0.5 and 5 eV, but rises to 67 μm² per μm³ by 5 eV. The sphere's plasmon needs ε₁ near −3.5 and a small ε₂.", "From 0.35 eV to 0.77 eV, ε₁ is negative for one polarisation and positive for another, and that is the widest of several such stretches. But to count as hyperbolic it has to be larger in size than ε₂ in both, and no such range is 0.05 eV wide. Within that stretch it comes nearest at 0.55 eV, where ε is −19 + 31i across c and 14 + 24i along c."]}, "run_times": {"this_property": ["r²SCAN single point with independent-particle optics (12 atoms, 256 k-points, 220 bands, k·p interpolation between the k-points): 2.5 min on 4 vCPUs (AMD EPYC)."]}}